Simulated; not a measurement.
{"formula": "MgHg4Se5", "space_group": "I-4m2", "property": "surface energy and work function", "of": {"face": "(0 0 1)", "terminations": ["half a plane of Hg, with Se at 1.55 Å, Hg at 3.10 Å, Se at 4.65 Å, Hg at 6.20 Å, Se at 7.76 Å and Mg at 9.14 Å beneath it as cut", "half a plane of Hg, with Se at 1.55 Å, Hg at 3.10 Å, Se at 4.66 Å and Mg at 6.05 Å beneath it as cut"]}, "method": {"name": "r²SCAN+rVV10 on a slab", "program": "dft", "known_error": "In our r²SCAN tests, work functions were 0.2 eV too low on average and up to 0.7 (37 faces of 16 crystals), and five elements' mean surface energies within 21% of measurement; compounds' are untested."}, "notes": ["The surface stress is rough: in our test on one face of a metal, it went from 0.8 to 1.9 N/m with the mesh and the thickness.", "The cut leaves half of one plane on each side, and a face that ends in a whole plane can have very different values.", "The cut breaks 10.7 Hg–Se (2.66 Å) bonds per nm², for the two new faces together.", "The slab's two sides differ, so its energy and stress are their means, and any pair of numbers is in the order of the terminations.", "The slab is bare and stoichiometric. A learned potential (PET-OMat) chose its cut and starting positions, from which r²SCAN+rVV10 relaxed it, with its middle held. A reconstruction may have been missed, and no other thickness was tried.", "The values leave out spin–orbit coupling."], "caution": "Some of these results are doubtful; see the notes after them.", "structure": {"cell": {"a": 4.322, "c": 30.379}, "sites": [["Mg", "2a", 0, 0, 0], ["Hg", "4e", 0, 0, 0.199], ["Hg", "4e", 0, 0, 0.403], ["Se", "2c", 0, 0.5, 0.25], ["Se", "4f", 0, 0.5, 0.0457], ["Se", "4f", 0, 0.5, 0.6481]], "relaxed_in": "r²SCAN+rVV10", "starting_structure": "a calculated one, made by putting other elements into a structure from the Materials Project or the Crystallography Open Database and relaxing it with the learned potential PET-OMat", "slab": {"atoms": 20, "thickness_A": 15.2, "surface_cell": {"a": 6.11, "b": 6.11, "gamma": 90.0}}}, "values": {"mean_surface_energy_J_per_m2": 0.25, "work_function_eV": null, "mean_tensile_surface_stress_averaged_over_directions_N_per_m": 0.3, "outer_atoms_move_out_from_slab_middle_A": [{"Hg": -1.31}, {"Hg": -1.31}]}, "ground_state": {"method": "r²SCAN+rVV10", "program": "dft", "energy_above_hull_meV_per_atom": 31, "magnetic_order": "none"}, "notes_on_the_results": {"notes": ["The crystal has next to no gap, but the slab has one of 1.10 eV, and its Fermi level is taken at the middle of that. So its levels are unreliable, and aren't given as values.", "Relaxing moves Hg atoms by up to 1.3 Å, so the values are of a face that has rearranged, and may no longer end as it was cut.", "The atoms of so soft a crystal can stay where the learned potential left them, with forces under the limit, so the outer atoms' moves are unsure.", "Another cut of this face gives 0.27 J/m², as the mean of its two sides.", "The remaining notes are on the crystal's structure and ground state.", "The ground state's bands, in r²SCAN+rVV10, touch or overlap only slightly, and that functional can close a real gap."]}, "run_times": {"this_property": ["The learned potential PET-OMat, first guess at the structure, which DFT may not use (10 atoms): 8 s on 4 vCPUs (Intel Xeon).", "The learned potential PET-OMat, screening and relaxations of candidate slabs, 3 runs (at most 112 atoms): from 62 s (1 face) to 6.8 min (14 faces) on 16 vCPUs (AMD EPYC), summing to 9.4 min.", "r²SCAN+rVV10 relaxation in a fixed cell, 6 runs (cell with vacuum): from 44 s (20 atoms, 36 k-points, 5 steps) to 2.6 min (30 atoms, 27 k-points, 6 steps) on 16 vCPUs (AMD EPYC), summing to 12 min.", "r²SCAN+rVV10 single point, 9 runs: from 41 s (20 atoms, 81 k-points, cell with vacuum) to 1.9 min (30 atoms, 52 k-points, cell with vacuum) on 16 vCPUs (AMD EPYC), summing to 14 min.", "r²SCAN+rVV10 single point with band energies, 4 runs (cell with vacuum): from 53 s (20 atoms, 81 k-points, bands at 20 k-points) to 2.8 min (30 atoms, 52 k-points, bands at 24 k-points) on 16 vCPUs (AMD EPYC), summing to 7.1 min.", "Together these used 11 vCPU-hours.", "These runs were for 6 cuts of its faces together."]}}